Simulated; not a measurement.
{"formula": "K2SrPbO4", "space_group": "P2/m", "property": "Bader charges", "method": {"name": "r²SCAN, with Bader's analysis of the density", "program": "our DFT code", "known_error": "In our tests on over 100 crystals, our DFT code's and VASP's mean charges of an element differed by 0.01 e in the median, and by about 0.3 e at most, in perchlorates, where our DFT code's match a calculation with all the electrons."}, "notes": ["A Bader charge is not an oxidation state: in a salt it's usually smaller, and in an alloy it also counts how the atoms share the space.", "Our own script averages the atoms' charges, and gives any maximum of the density on a bond between two like atoms of a non-metal or metalloid to those atoms.", "The values leave out spin–orbit coupling.", "The remaining notes are on the crystal's structure and ground state.", "The gap in r²SCAN is typically 20 to 30% too narrow, by our tests."], "values": {"mean_charges_e": {"K": 0.82, "Sr": 1.57, "Pb": 1.94, "O": -1.29}, "mean_basin_volumes_Å3": {"K": 19.1, "Sr": 16.5, "Pb": 15.6, "O": 16.1}}, "structure": {"cell": {"a": 6.146, "b": 3.546, "c": 6.53, "beta": 108.72}, "sites": [["K", "1a", 0, 0, 0], ["K", "1e", 0.5, 0.5, 0], ["Sr", "1f", 0, 0.5, 0.5], ["Pb", "1g", 0.5, 0, 0.5], ["O", "2m", 0.2733, 0, 0.6914], ["O", "2n", 0.2857, 0.5, 0.2995]], "relaxed_in": "r²SCAN", "starting_structure": "a calculated one from the Alexandria database"}, "ground_state": {"method": "r²SCAN", "program": "our DFT code", "energy_above_hull_meV_per_atom": 12, "magnetic_order": "none"}, "run_times": {"this_property": ["Our DFT code, r²SCAN single point with Bader charges (8 atoms, 280 k-points): 24 s on 4 vCPUs (Intel Xeon)."]}}